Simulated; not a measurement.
{"molecule": "WCl5(OiPr)", "what": "How pentachloro(isopropoxo)tungsten ionises, takes up an electron and breaks into ions, in the gas", "formula": "C3H7Cl5OW", "ligands": {"OiPr": "isopropoxo"}, "about": "Each species is calculated as one molecule in vacuum, in its lowest form found. Molecules are chosen to fill series, and some have never been made.", "series": ["The ions of WCl5X, in the gas", "The ions of WCl₆₋ₙ(OiPr)ₙ, in the gas", "Ions by the loss of Cl from WCl5X, in the gas", "Ions by the loss of Cl from WCl₆₋ₙ(OiPr)ₙ, in the gas", "Ions by the loss of X from WCl5X, in the gas"], "method": {"program": "PySCF 2.15.1, with density fitting. Our own code converges most of its orbitals, by direct minimisation, moves the atoms, and does some of its sums in a faster order.", "structures": "Relaxed in ωB97X-D3(BJ) and def2-TZVP (def2-SVP on C and H past 12 atoms), with core potentials beyond Kr, and with diffuse s and p functions for an anion. Differences of its forces gave the harmonic vibrations. Hirshfeld's charges and spins rest on spherical, spin-restricted Hartree–Fock atoms in their ground configurations, with fractional fillings.", "search": "A neutral's shapes, conformers and spins were searched with the learned potential OrbMol-v2, and then with DFT. Each ion was relaxed in its likely spins, first in def2-SVP, from the neutral's structure, from forms that the potential proposed and, with up to 8 atoms, from stretched and bent ones. It's the lowest form that any start reached, even if its bonds changed. Other isomers weren't searched for, and may lie lower.", "energies": "Differences of single points on those structures, with all electrons and scalar relativity (X2C), in x2c-TZVPPall with diffuse s, p and d functions (on H, x2c-TZVPall with a diffuse s). Each electronic state is the lowest found in ωB97X-D3(BJ), and the other methods start from it. Open shells are unrestricted, and so is a singlet where that was found to lower it. The main method is ωB97M-V, whose VV10 term is added after convergence, and B2GP-PLYP is a double hybrid. Each species has the spin that is lowest in ωB97M-V, unless all three other functionals put another lower. PBE0, and r²SCAN more so, tend to spread a hole or an extra electron too widely, which makes such ions too stable. An anion counts only if it holds its electron, in ωB97M-V and at its own structure, since the energy of one that doesn't depends on the basis.", "shared_terms": "Every method's value includes the same spin–orbit shift, from two-component X2C with Boettger's screening, in a split-valence basis, with 30% exact and 70% non-collinear Slater exchange, whose spin part is scaled where a transition metal's spin would otherwise change. In tests that scaling itself lowered a state by up to 0.14 eV (2% of an ionisation energy), and which states had it isn't recorded. The shift can also miss much of a degenerate level's lowering, which matters most in small radicals of heavy metals. Adiabatic values and thresholds are for 0 K, with the same unscaled zero-point energies. Vertical ones have none. An affinity is positive where the anion lies below the neutral.", "neutrals_whose_search_was_refined_in_PBE0-D3(BJ)_in_dft": ["WCl5(OiPr)", "WCl4(OiPr)", "WCl5", "OiPr"]}, "checks_against_measurements": ["On 24 measured vertical ionisation energies of transition metals' compounds (d⁰ and d¹⁰ halides and oxides, metallocenes and two carbonyls), ωB97M-V is off by a mean of 0.22 eV (2.3%), which passes the limit of 5% that was set beforehand, as do its trends. It had no case like this one, so this counts as unchecked.", "On 23 measured adiabatic ionisation energies of transition metals' compounds (small oxides, carbonyls, Cp compounds and three monofluorides), ωB97M-V is off by a mean of 0.22 eV (2.9%), which passes the limit of 5% that was set beforehand, as do its trends. It had no case like this one, so this counts as unchecked.", "On 36 measured adiabatic electron affinities of transition metals' compounds (mostly oxides and carbonyls, with only two halides), ωB97M-V is off by a mean of 0.20 eV (9.8%), which passes the limit of 12% that was set beforehand, as do its trends. It had no case like this one, so this counts as unchecked.", "On 14 measured vertical detachment energies (two thirds of them of metal halides' closed-shell anions), ωB97M-V is off by a mean of 0.13 eV (2.7%), but that is too few to judge. It gave no value for 1 more. Its mean signed error is -2.0%, and its largest is 0.22 eV. Its differences between related molecules are 17% off, and 5 of the 5 that are clearly not zero have the right sign. The other methods' mean errors are PBE0-D3(BJ) 11.1% on 14, r²SCAN-D4 15.0% on 14, B2GP-PLYP-D3(BJ) 5.4% on 14, CCSD(T) 1.2% on 14.", "On 16 measured thresholds of dissociative ionisation (of halomethanes, three hydrides and three carbonyls), ωB97M-V is off by a mean of 0.25 eV (2.1%), which passes the limit of 3% that was set beforehand, as do its trends. It had no case like this one, so this counts as unchecked.", "Vertical affinities and the other thresholds have no check of their own."], "check_of_the_search": "120 of these molecules, of up to 25 atoms, were drawn at random and calculated again from other starts, with twice the search. Of 63 main-group ones, 59 kept their ionisation energies and adiabatic affinity within 0.05 eV (about 0.5% of an ionisation energy), and in 1 a value changed by over 0.2 eV or only one search found the ion. Of 57 with a transition metal, 54 kept their ionisation energies and adiabatic affinity within 0.05 eV (about 0.5% of an ionisation energy), and in none a value changed by over 0.2 eV or only one search found the ion.", "check_in_a_second_code": "Psi4 1.11 repeated ωB97M-V's single points for 56 small molecules drawn at random, from its own first guess and with no search for the electronic state. Of 99 adiabatic ionisation energies and affinities, 88 agree within 0.02 eV (about 0.2% of an ionisation energy, or 1% of an affinity), and 9 differ by over 0.1 eV. In 8 of those Psi4's total energies are the higher, as they would be if it stopped in a higher state. The median difference is 0.3 meV. ", "doubts": ["Some of these results are doubtful; see the notes after them."], "ionisation": {"vertical_ionisation_energy": {"eV": {"ωB97M-V": 10.6, "PBE0-D3(BJ)": 10.19, "r²SCAN-D4": 9.86, "B2GP-PLYP-D3(BJ)": 10.41}, "agreement": "They agree on its sign, and span 0.74 eV (7% of ωB97M-V's).", "of_which_eV": {"spin–orbit": -0.02}}, "adiabatic_ionisation_energy": {"eV": {"ωB97M-V": 9.56, "PBE0-D3(BJ)": 9.45, "r²SCAN-D4": 9.44, "B2GP-PLYP-D3(BJ)": 9.54}, "agreement": "They agree on its sign, and span 0.12 eV (1% of ωB97M-V's).", "of_which_eV": {"zero-point": 0.0, "spin–orbit": -0.02}}, "the_ion's_relaxation_from_the_neutral's_structure_in_ωB97M-V_eV": -1.04, "the_orbital_that_is_emptied_in_ωB97M-V": {"percent_on": {"Cl 3p": 99}, "rms_radius_Å": 2.1, "without_that_electron_it_is_a": "doublet"}}, "attachment": {"vertical_electron_affinity": {"eV": {"ωB97M-V": 3.71, "PBE0-D3(BJ)": 3.35, "r²SCAN-D4": 3.08, "B2GP-PLYP-D3(BJ)": 3.23}, "agreement": "They agree on its sign, and span 0.63 eV (17% of ωB97M-V's).", "of_which_eV": {"spin–orbit": 0.05}}, "adiabatic_electron_affinity": {"eV": {"ωB97M-V": 3.99, "PBE0-D3(BJ)": 3.59, "r²SCAN-D4": 3.37, "B2GP-PLYP-D3(BJ)": 3.5}, "agreement": "They agree on its sign, and span 0.62 eV (16% of ωB97M-V's).", "of_which_eV": {"zero-point": 0.03, "spin–orbit": 0.04}}, "anion's_vertical_detachment_energy": {"eV": {"ωB97M-V": 4.17, "PBE0-D3(BJ)": 3.77, "r²SCAN-D4": 3.47, "B2GP-PLYP-D3(BJ)": 3.61}, "agreement": "They agree on its sign, and span 0.70 eV (17% of ωB97M-V's).", "of_which_eV": {"spin–orbit": 0.05}}, "the_ion's_relaxation_from_the_neutral's_structure_in_ωB97M-V_eV": -0.26, "the_extra_electron's_orbital_in_the_relaxed_anion_in_ωB97M-V": {"percent_on": {"W 5d": 64, "Cl 3p": 33}, "rms_radius_Å": 1.8, "without_that_electron_it_is_a": "singlet"}}, "breaking": {"a_threshold_is": "The least energy that an electron has to bring, for two parts at rest in their lowest forms. An ion can appear later than that, since no barrier or rate of breaking is calculated, and attachment happens only at the molecule's resonances, which aren't calculated either. A negative threshold means that the step gives out energy. To break a bond into neutrals or an ion pair, an electron usually has to excite the molecule first, which can take several eV more than the energy given. Only the breaks that are listed were calculated, and another, such as one within a ligand or the loss of H2 or HX, may need less.", "breaks": [{"parts": [{"species": "WCl4(OiPr)", "name": "tetrachloro(isopropoxo)tungsten", "spins": {"WCl4(OiPr)": "doublet", "WCl4(OiPr)⁺": "singlet", "WCl4(OiPr)⁻": "triplet"}, "in_ωB97M-V_eV": {"adiabatic ionisation energy": 8.08, "adiabatic electron affinity": 2.93}}, {"species": "Cl", "name": "chlorine atom", "spins": {"Cl": "doublet", "Cl⁺": "triplet", "Cl⁻": "singlet"}, "in_ωB97M-V_eV": {"adiabatic ionisation energy": 12.99, "adiabatic electron affinity": 3.59}}], "thresholds": [{"bond dissociation energy at 0 K": "WCl5(OiPr) → WCl4(OiPr) + Cl", "eV": {"ωB97M-V": 2.06, "PBE0-D3(BJ)": 2.36, "r²SCAN-D4": 2.64, "B2GP-PLYP-D3(BJ)": 2.51}, "agreement": "They agree on its sign, and span 0.58 eV (28% of ωB97M-V's).", "of_which_eV": {"zero-point": -0.05, "spin–orbit": -0.09}}, {"dissociative ionisation": "e⁻ + WCl5(OiPr) → WCl4(OiPr)⁺ + Cl + 2 e⁻", "eV": {"ωB97M-V": 10.14, "PBE0-D3(BJ)": 10.13, "r²SCAN-D4": 10.19, "B2GP-PLYP-D3(BJ)": 10.12}, "agreement": "They agree on its sign, and span 0.07 eV (1% of ωB97M-V's).", "of_which_eV": {"zero-point": -0.03, "spin–orbit": -0.06}, "dissociation_energy_of_WCl5(OiPr)⁺_into_these_in_ωB97M-V_eV": 0.58}, {"dissociative ionisation": "e⁻ + WCl5(OiPr) → WCl4(OiPr) + Cl⁺ + 2 e⁻", "eV": {"ωB97M-V": 15.04, "PBE0-D3(BJ)": 15.33, "r²SCAN-D4": 15.67, "B2GP-PLYP-D3(BJ)": 15.4}, "agreement": "They agree on its sign, and span 0.63 eV (4% of ωB97M-V's).", "of_which_eV": {"zero-point": -0.05, "spin–orbit": -0.07}, "dissociation_energy_of_WCl5(OiPr)⁺_into_these_in_ωB97M-V_eV": 5.48}, {"dissociative attachment": "e⁻ + WCl5(OiPr) → WCl4(OiPr)⁻ + Cl", "eV": {"ωB97M-V": -0.87, "PBE0-D3(BJ)": -0.33, "r²SCAN-D4": 0.1, "B2GP-PLYP-D3(BJ)": -0.12}, "agreement": "They disagree on its sign, and span 0.97 eV (111% of ωB97M-V's).", "of_which_eV": {"zero-point": -0.07, "spin–orbit": -0.09}, "dissociation_energy_of_WCl5(OiPr)⁻_into_these_in_ωB97M-V_eV": 3.12}, {"dissociative attachment": "e⁻ + WCl5(OiPr) → WCl4(OiPr) + Cl⁻", "eV": {"ωB97M-V": -1.53, "PBE0-D3(BJ)": -1.16, "r²SCAN-D4": -0.93, "B2GP-PLYP-D3(BJ)": -1.0}, "agreement": "They agree on its sign, and span 0.60 eV (39% of ωB97M-V's).", "of_which_eV": {"zero-point": -0.05, "spin–orbit": -0.05}, "dissociation_energy_of_WCl5(OiPr)⁻_into_these_in_ωB97M-V_eV": 2.46}, {"ion pair": "e⁻ + WCl5(OiPr) → WCl4(OiPr)⁺ + Cl⁻ + e⁻", "eV": {"ωB97M-V": 6.55, "PBE0-D3(BJ)": 6.61, "r²SCAN-D4": 6.62, "B2GP-PLYP-D3(BJ)": 6.61}, "agreement": "They agree on its sign, and span 0.07 eV (1% of ωB97M-V's).", "of_which_eV": {"zero-point": -0.03, "spin–orbit": -0.02}}]}, {"parts": [{"species": "WCl5", "name": "tungsten pentachloride", "spins": {"WCl5": "doublet", "WCl5⁺": "singlet", "WCl5⁻": "triplet"}, "in_ωB97M-V_eV": {"adiabatic ionisation energy": 8.82, "adiabatic electron affinity": 3.58}}, {"species": "OiPr", "name": "isopropoxyl radical", "spins": {"OiPr": "doublet", "OiPr⁺": "singlet", "OiPr⁻": "singlet"}, "in_ωB97M-V_eV": {"adiabatic ionisation energy, to OiPr⁺ (rearranged)": 5.56, "adiabatic electron affinity": 1.72}, "notes": ["OiPr⁺ has 1 stretched or broken C–H bond (1.89 Å) and 1 new O–H contact at a bonding distance (0.98 Å).", "In the search's def2-SVP, the lowest form with the neutral's bonds is a triplet 4.2 eV higher, which may not be a minimum."]}], "thresholds": [{"bond dissociation energy at 0 K": "WCl5(OiPr) → WCl5 + OiPr", "eV": {"ωB97M-V": 2.74, "PBE0-D3(BJ)": 2.87, "r²SCAN-D4": 3.08, "B2GP-PLYP-D3(BJ)": 3.29}, "agreement": "They agree on its sign, and span 0.55 eV (20% of ωB97M-V's).", "of_which_eV": {"zero-point": -0.12, "spin–orbit": -0.09}}, {"dissociative ionisation": "e⁻ + WCl5(OiPr) → WCl5⁺ + OiPr + 2 e⁻", "eV": {"ωB97M-V": 11.56, "PBE0-D3(BJ)": 11.42, "r²SCAN-D4": 11.42, "B2GP-PLYP-D3(BJ)": 11.7}, "agreement": "They agree on its sign, and span 0.28 eV (2% of ωB97M-V's).", "of_which_eV": {"zero-point": -0.1, "spin–orbit": 0.02}, "dissociation_energy_of_WCl5(OiPr)⁺_into_these_in_ωB97M-V_eV": 2.0}, {"dissociative ionisation": "e⁻ + WCl5(OiPr) → WCl5 + OiPr⁺ (rearranged) + 2 e⁻", "eV": {"ωB97M-V": 8.3, "PBE0-D3(BJ)": 8.52, "r²SCAN-D4": 8.77, "B2GP-PLYP-D3(BJ)": 8.88}, "agreement": "They agree on its sign, and span 0.58 eV (7% of ωB97M-V's).", "of_which_eV": {"zero-point": -0.07, "spin–orbit": -0.09}, "dissociation_energy_of_WCl5(OiPr)⁺_into_these_in_ωB97M-V_eV": -1.26}, {"dissociative attachment": "e⁻ + WCl5(OiPr) → WCl5⁻ + OiPr", "eV": {"ωB97M-V": -0.84, "PBE0-D3(BJ)": -0.43, "r²SCAN-D4": -0.04, "B2GP-PLYP-D3(BJ)": 0.02}, "agreement": "They leave its sign open, as one is within 0.05 eV of zero, and span 0.86 eV (102% of ωB97M-V's).", "of_which_eV": {"zero-point": -0.14, "spin–orbit": -0.03}, "dissociation_energy_of_WCl5(OiPr)⁻_into_these_in_ωB97M-V_eV": 3.15}, {"dissociative attachment": "e⁻ + WCl5(OiPr) → WCl5 + OiPr⁻", "eV": {"ωB97M-V": 1.01, "PBE0-D3(BJ)": 1.24, "r²SCAN-D4": 1.41, "B2GP-PLYP-D3(BJ)": 1.51}, "agreement": "They agree on its sign, and span 0.50 eV (50% of ωB97M-V's).", "of_which_eV": {"zero-point": -0.17, "spin–orbit": -0.09}, "dissociation_energy_of_WCl5(OiPr)⁻_into_these_in_ωB97M-V_eV": 5.0}, {"ion pair": "e⁻ + WCl5(OiPr) → WCl5⁻ + OiPr⁺ (rearranged) + e⁻", "eV": {"ωB97M-V": 4.72, "PBE0-D3(BJ)": 5.22, "r²SCAN-D4": 5.65, "B2GP-PLYP-D3(BJ)": 5.61}, "agreement": "They agree on its sign, and span 0.93 eV (20% of ωB97M-V's).", "of_which_eV": {"zero-point": -0.09, "spin–orbit": -0.03}}]}], "notes": ["In ωB97M-V the lowest dissociative ionisation here is e⁻ + WCl5(OiPr) → WCl5 + OiPr⁺ (rearranged) + 2 e⁻, at 8.30 eV. It's the lowest in the other methods too.", "Of the thresholds given, the lowest whose ion keeps its own bonds is e⁻ + WCl5(OiPr) → WCl4(OiPr)⁺ + Cl + 2 e⁻, at 10.14 eV.", "In ωB97M-V the form found of WCl5(OiPr)⁺ lies 1.26 eV above WCl5 and OiPr⁺ (rearranged), so it's at best metastable, and a loose complex of those would be lower.", "In ωB97M-V the lowest dissociative attachment here is e⁻ + WCl5(OiPr) → WCl4(OiPr) + Cl⁻, at -1.53 eV. It's the lowest in the other methods too."]}, "structures": [{"species": "WCl5(OiPr)", "spin": "singlet", "in_ωB97X-D3(BJ)": {"parts": [{"part": "W", "count": 1, "Hirshfeld_charge_e": 0.62}, {"part": "Cl", "count": 2, "distances_Å": {"W–Cl": 2.293}, "Hirshfeld_charge_e": -0.14}, {"part": "Cl", "count": 1, "distances_Å": {"W–Cl": 2.305}, "Hirshfeld_charge_e": -0.15}, {"part": "Cl", "count": 1, "distances_Å": {"W–Cl": 2.322}, "Hirshfeld_charge_e": -0.15}, {"part": "Cl", "count": 1, "distances_Å": {"W–Cl": 2.281}, "Hirshfeld_charge_e": -0.12}, {"part": "OiPr", "count": 1, "distances_Å": {"W–O": 1.793}, "Hirshfeld_charge_e": 0.08}], "angles_degrees": {"Cl–W–Cl": [86, 88, 89, 91, 93, 177, 179], "Cl–W–O": [85, 91, 92, 96, 172]}, "zero_point_energy_eV": 2.893, "atoms_Å": "W 0.000 0.000 0.000; Cl -1.928 -0.468 -1.150; Cl 0.533 -2.237 -0.147; Cl 0.965 0.400 -2.073; Cl -0.658 2.194 0.152; Cl -0.982 -0.396 2.020; C 3.772 -0.368 1.417; C 3.032 0.607 0.518; C 3.283 2.075 0.817; O 1.625 0.362 0.666; H 3.544 -0.170 2.475; H 3.492 -1.404 1.179; H 4.856 -0.255 1.264; H 3.234 0.392 -0.546; H 2.683 2.714 0.154; H 3.030 2.308 1.863; H 4.348 2.302 0.654"}}, {"species": "WCl5(OiPr)⁺", "spin": "doublet", "⟨S²⟩_in_ωB97M-V": 0.76, "starts_relaxed": {"by the learned potential": 24, "by DFT": 3}, "in_ωB97X-D3(BJ)": {"parts": [{"part": "W", "count": 1, "Hirshfeld_charge_e": 0.65, "Hirshfeld_spin": 0.01}, {"part": "Cl", "count": 1, "distances_Å": {"W–Cl": 2.451}, "Hirshfeld_charge_e": 0.07, "Hirshfeld_spin": 0.54}, {"part": "Cl", "count": 1, "distances_Å": {"W–Cl": 2.207}, "Hirshfeld_charge_e": 0.04, "Hirshfeld_spin": 0.0}, {"part": "Cl", "count": 2, "distances_Å": {"W–Cl": 2.254}, "Hirshfeld_charge_e": -0.03, "Hirshfeld_spin": 0.0}, {"part": "Cl", "count": 1, "distances_Å": {"W–Cl": 2.434}, "Hirshfeld_charge_e": 0.04, "Hirshfeld_spin": 0.47}, {"part": "OiPr", "count": 1, "distances_Å": {"W–O": 1.748}, "Hirshfeld_charge_e": 0.26, "Hirshfeld_spin": 0.0}], "angles_degrees": {"Cl–W–Cl": [63, 85, 93, 95, 158, 168], "Cl–W–O": [94, 96, 106, 159]}, "zero_point_energy_eV": 2.889, "atoms_Å": "W 0.000 0.000 0.000; Cl -2.405 0.404 0.251; Cl -0.249 -1.719 -1.360; Cl -0.133 1.512 -1.666; Cl -0.666 1.849 1.436; Cl -0.236 -1.261 1.854; C 3.161 0.317 2.148; C 3.046 0.698 0.688; C 3.100 2.178 0.378; O 1.723 0.203 0.214; H 2.417 0.851 2.758; H 3.046 -0.767 2.292; H 4.164 0.603 2.499; H 3.744 0.124 0.060; H 2.931 2.373 -0.690; H 2.365 2.736 0.977; H 4.104 2.548 0.637"}}, {"species": "WCl5(OiPr)⁻", "spin": "doublet", "⟨S²⟩_in_ωB97M-V": 0.75, "starts_relaxed": {"by the learned potential": 24, "by DFT": 3}, "in_ωB97X-D3(BJ)": {"parts": [{"part": "W", "count": 1, "Hirshfeld_charge_e": 0.49, "Hirshfeld_spin": 0.78}, {"part": "Cl", "count": 1, "distances_Å": {"W–Cl": 2.328}, "Hirshfeld_charge_e": -0.24, "Hirshfeld_spin": 0.0}, {"part": "Cl", "count": 2, "distances_Å": {"W–Cl": 2.393}, "Hirshfeld_charge_e": -0.29, "Hirshfeld_spin": 0.06}, {"part": "Cl", "count": 2, "distances_Å": {"W–Cl": 2.345}, "Hirshfeld_charge_e": -0.28, "Hirshfeld_spin": 0.06}, {"part": "OiPr", "count": 1, "distances_Å": {"W–O": 1.817}, "Hirshfeld_charge_e": -0.12, "Hirshfeld_spin": -0.02}], "angles_degrees": {"Cl–W–Cl": [87, 89, 90, 92, 179], "Cl–W–O": [86, 95, 171]}, "zero_point_energy_eV": 2.868, "atoms_Å": "W 0.000 0.000 0.000; Cl -1.180 0.446 1.956; Cl -2.117 -0.383 -1.048; Cl 0.061 -2.288 0.699; Cl 2.055 0.393 1.060; Cl -0.076 2.256 -0.640; C 1.913 -2.385 -2.567; C 0.628 -1.571 -2.564; C 0.322 -0.878 -3.884; O 0.737 -0.574 -1.558; H 2.773 -1.748 -2.828; H 1.840 -3.203 -3.302; H 2.082 -2.816 -1.569; H -0.222 -2.210 -2.270; H 1.150 -0.210 -4.170; H -0.597 -0.281 -3.787; H 0.178 -1.627 -4.680"}}], "notes_on_the_results": {"doubts": ["ωB97M-V lies 0.54 eV outside the other functionals' range for e⁻ + WCl5(OiPr) → WCl4(OiPr)⁻ + Cl (and over 0.3 eV for the vertical electron affinity, the adiabatic electron affinity, the anion's vertical detachment energy and 4 more thresholds), so the main value is unsure. In smaller compounds of transition metals where it did so, CCSD(T) usually lay towards the others."]}, "run_times": ["ωB97X-D3(BJ) relaxations of a neutral species, with its vibrations, and its single points in four functionals and with spin–orbit coupling, and its ions at that structure, its Hartree–Fock orbitals and its dipole in small fields, in PySCF, 2 runs (16 to 17 atoms): 1,736 to 2,044 s each on 16 vCPUs (AMD EPYC).", "search over the ions' shapes, conformers and spins, with the learned potential OrbMol-v2, 4 runs (6 to 17 atoms): 30 to 144 s each on 4 vCPUs (AMD EPYC).", "ωB97X-D3(BJ) relaxations of a cation, with its vibrations, and its single points in four functionals and with spin–orbit coupling, in PySCF, 2 runs (16 to 17 atoms): 1,380 to 3,009 s each on 16 vCPUs (AMD EPYC).", "ωB97X-D3(BJ) relaxations of an anion, with its vibrations, and its single points in four functionals and with spin–orbit coupling, in PySCF, 2 runs (16 to 17 atoms): 2,996 to 3,687 s each on 16 vCPUs (AMD EPYC).", "ωB97X-D3(BJ) relaxations of a neutral species, with its vibrations, and its single points in four functionals and with spin–orbit coupling, and its ions at that structure, its Hartree–Fock orbitals and its dipole in small fields, in PySCF, 2 runs (1 to 11 atoms): 20 to 657 s each on 4 vCPUs (AMD EPYC).", "ωB97X-D3(BJ) relaxations of a cation, with its vibrations, and its single points in four functionals and with spin–orbit coupling, in PySCF, 2 runs (1 to 11 atoms): 14 to 291 s each on 4 vCPUs (AMD EPYC).", "ωB97X-D3(BJ) relaxations of an anion, with its vibrations, and its single points in four functionals and with spin–orbit coupling, in PySCF, 2 runs (1 to 11 atoms): 13 to 451 s each on 4 vCPUs (AMD EPYC).", "ωB97X-D3(BJ) relaxations of a neutral species, with its vibrations, and its single points in four functionals and with spin–orbit coupling, and its ions at that structure, its Hartree–Fock orbitals and its dipole in small fields, in PySCF (6 atoms): 1,777 s on 8 vCPUs (AMD EPYC).", "ωB97X-D3(BJ) relaxations of a cation, with its vibrations, and its single points in four functionals and with spin–orbit coupling, in PySCF (6 atoms): 1,019 s on 8 vCPUs (AMD EPYC).", "ωB97X-D3(BJ) relaxations of an anion, with its vibrations, and its single points in four functionals and with spin–orbit coupling, in PySCF (6 atoms): 2,728 s on 8 vCPUs (AMD EPYC)."]}